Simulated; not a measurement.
{"formula": "Tl2(IO3)3", "space_group": "P-1", "property": "effective masses", "method": {"name": "r²SCAN without spin–orbit coupling or phonons, as the bare bands' conductivity masses, averaged over each edge's carriers at 300 K", "program": "The DFT code and BoltzTraP2 26.3.1", "known_error": "We have no test on bands as narrow as its holes', whose masses depend strongly on the functional, and whose real carriers often hop as small polarons, while in our tests the electrons' masses of 12 semiconductors were 8% off HSE06's."}, "notes": ["A carrier's mass is the harmonic mean over directions.", "The distance to the next band is the least at one k-point, among the states within 0.1 eV of the edge.", "Coordinates of k are in the reciprocal axes of the conventional cell.", "The remaining notes are on the crystal's structure and ground state.", "The gap in r²SCAN is typically 20 to 30% too narrow, by our tests."], "structure": {"cell": {"a": 7.129, "b": 7.147, "c": 10.664, "alpha": 87.61, "beta": 72.51, "gamma": 72.22}, "sites": [["Tl", "1a", 0, 0, 0], ["Tl", "1e", 0.5, 0.5, 0], ["Tl", "2i", 0.1652, 0.0381, 0.5979], ["I", "2i", 0.034, 0.5246, 0.8108], ["I", "2i", 0.4129, 0.4474, 0.3686], ["I", "2i", 0.4463, 0.9645, 0.1926], ["O", "2i", 0.0426, 0.5487, 0.3213], ["O", "2i", 0.081, 0.2112, 0.1817], ["O", "2i", 0.1577, 0.5466, 0.0491], ["O", "2i", 0.2859, 0.1461, 0.8118], ["O", "2i", 0.3219, 0.8375, 0.326], ["O", "2i", 0.3384, 0.5608, 0.61], ["O", "2i", 0.4145, 0.1987, 0.4112], ["O", "2i", 0.4335, 0.827, 0.0536], ["O", "2i", 0.4665, 0.6195, 0.8097]], "relaxed_in": "r²SCAN", "starting_structure": "a calculated one from the Materials Project"}, "values": {"electron_mass_mₑ": 1.6, "electron_masses_by_direction_mₑ": {"at 12° from c": 1.1, "at 21° from [110]": 1.7, "at 9° from [1−10]": 2.5}, "electron_density_of_states_mass_mₑ": 2.2, "effective_density_of_conduction_states_at_300_K_per_cm3": 8.2e+19, "conduction_bottom_at": "near k = (0.26, −0.23, 0.53)", "distance_to_the_next_conduction_band_eV": 1.23, "hole_mass_mₑ": 4.4, "hole_masses_by_direction_mₑ": {"at 6° from [1−10]": 2.7, "at 17° from [110]": 4.8, "at 17° from the normal to the ab plane": 9.2}, "hole_density_of_states_mass_mₑ": 5.2, "effective_density_of_valence_states_at_300_K_per_cm3": 3e+20, "valence_top_at": "zone-boundary point k = (0, 0, 0.5)", "distance_to_the_next_valence_band_eV": 0.12}, "ground_state": {"method": "r²SCAN", "program": "dft", "energy_above_hull_meV_per_atom": 0, "magnetic_order": "none"}, "run_times": {"this_property": ["r²SCAN single point with band energies, 6 runs (28 atoms, 24 k-points): from 12 s (bands at 1 k-point) to 54 s (bands at 320 k-points) on 16 vCPUs (AMD EPYC), summing to 3.8 min.", "BoltzTraP2, band interpolation and Boltzmann transport (28 atoms, 5 bands, 550 irreducible k-points): 7 s on 4 vCPUs (Intel Xeon).", "Together these used 61 vCPU-minutes."]}}